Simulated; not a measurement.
{"formula": "Ba4LaTiNb3O15", "space_group": "P3m1", "property": "relaxed structure and formation energy", "method": {"name": "r²SCAN", "program": "dft", "known_error": "On oxides and halides in our tests, it missed measured formation enthalpies by 0.07 eV per atom and volumes by 1% on average. Its competing phases and elements may have used any of our builds. Put on one zero, their energies agreed within 0.13 meV per atom in nine of ten, but about one magnetic run in fifty ended in another state."}, "notes": ["A learned potential took the relaxation's first steps, and DFT finished it. No distortion of lower symmetry was looked for, except any that an order of spins or orbitals brings, so the crystal may be unstable against one.", "The hull is built from a list of measured and predicted phases of these elements, in the same method. Most of those were relaxed by a learned potential and then loosely by DFT, which in a few left the potential's cell as it was.", "In our tests the cohesive energies of 22 transition metals missed by 0.4 eV per atom on average, and a compound carries its elements' errors in proportion.", "A label such as Ba1 counts that element's sites, in the structure's order.", "The relaxed crystal is itself among the listed phases, one from the Materials Project.", "In a wide-gap oxide of Ti, V, Nb, Ta, Mo or W, the gap in r²SCAN is typically 0 to 15% below the measured edge of absorption, by our tests."], "caution": "Some of these results are doubtful; see the notes after them.", "values": {"formation_energy_eV_per_atom": -3.294, "energy_above_hull_meV_per_atom": 15, "cohesive_energy_eV_per_atom": 6.57, "band_gap_eV": 3.06, "gap_is_direct": false, "least_direct_gap_eV": 3.08, "density_g_per_cm3": 6.25, "volume_Å3_per_atom": 13.89, "magnetic_order": "none", "dimensions_of_bonding": 3, "is_polar": true, "nearest_neighbours_Å": {"Nb–O": 1.84, "Ti–O": 1.93, "La–O": 2.52, "Ba–O": 2.72}, "neighbours": {"Ba1 and Ba3": "12 O at 2.74 to 3.20 Å [BaO₁₂ anticuboctahedron]", "Ba2": "12 O (3 at 2.72, 6 at 2.88 and 3 at 3.01 Å) [BaO₁₂ cuboctahedron]", "Ba4": "12 O (3 at 2.80, 3 at 2.81 and 6 at 2.87 Å) [BaO₁₂ cuboctahedron]", "La": "12 O (3 at 2.52, 6 at 2.88 and 3 at 2.90 Å) [LaO₁₂ cuboctahedron]", "Ti": "6 O (3 at 1.93 and 3 at 2.04 Å) [TiO₆ octahedron, angles 87 to 94°]", "Nb1": "6 O (3 at 1.95 and 3 at 2.05 Å) [NbO₆ octahedron]", "Nb2 and Nb3": "6 O (3 at 1.84 to 1.87 and 3 at 2.16 to 2.23 Å) [NbO₆ octahedron, uneven bonds, angles 81 to 103°]", "O1": "1 Ti at 2.04 Å, 1 Nb at 2.05 Å (Ti–O–Nb 177°), 3 Ba (2 at 2.87 and 1 at 3.01 Å) and 1 La at 2.90 Å", "O2": "1 Nb at 1.87 Å, 1 La at 2.52 Å and 3 Ba (1 at 2.80 and 2 at 2.92 Å)", "O3": "2 Nb at 1.95 and 2.23 Å (172° apart) and 4 Ba (1 at 2.81, 2 at 2.88 and 1 at 3.20 Å)", "O4": "1 Nb at 1.84 Å and 4 Ba (1 at 2.72, 1 at 2.74 and 2 at 2.90 Å)", "O5": "1 Ti at 1.93 Å, 1 Nb at 2.16 Å (Ti–O–Nb 174°), 2 Ba at 2.80 and 3.15 Å and 2 La at 2.88 Å"}, "shortest_distances_of_other_pairs_Å": {"La–Nb": 3.5, "Ba–Nb": 3.52, "Ba–Ti": 3.53, "La–Ti": 3.54, "Ba–Ba": 3.74}, "lowest_mixture_of_other_formulas": [{"formula": "Ba5Nb4O15", "space_group": "P-3m1", "share_of_atoms": 0.75, "formation_energy_eV_per_atom": -3.21, "structure_is_from": "the Materials Project"}, {"formula": "La2Ti2O7", "space_group": "P2_1", "share_of_atoms": 0.115, "formation_energy_eV_per_atom": -3.639, "structure_is_from": "the Materials Project"}, {"formula": "La2TiO5", "space_group": "Pnma", "share_of_atoms": 0.083, "formation_energy_eV_per_atom": -3.678, "structure_is_from": "the Materials Project"}, {"formula": "BaTiO3", "space_group": "R3m", "share_of_atoms": 0.052, "formation_energy_eV_per_atom": -3.408, "structure_is_from": "the Materials Project"}], "energy_above_that_mixture_meV_per_atom": 15}, "structure": {"cell": {"a": 5.74, "c": 11.68}, "sites": [["Ba", "1a", 0, 0, 0], ["Ba", "1a", 0, 0, 0.3691], ["Ba", "1b", "1/3", "2/3", 0.1486], ["Ba", "1c", "2/3", "1/3", 0.5771], ["La", "1b", "1/3", "2/3", 0.7879], ["Ti", "1a", 0, 0, 0.6806], ["Nb", "1b", "1/3", "2/3", 0.4761], ["Nb", "1c", "2/3", "1/3", 0.259], ["Nb", "1c", "2/3", "1/3", 0.8844], ["O", "3d", 0.1695, 0.8305, 0.5827], ["O", "3d", 0.4967, 0.5033, 0.9532], ["O", "3d", 0.4977, 0.5023, 0.3844], ["O", "3d", 0.8311, 0.1689, 0.1858], ["O", "3d", 0.8359, 0.1641, 0.7691]], "relaxed_in": "r²SCAN", "before_relaxation": {"source": "a calculated one from the Materials Project", "space_group": "P3m1", "cell": {"a": 5.811, "c": 11.847}, "sites": [["Ba", "1a", 0, 0, 0], ["Ba", "1a", 0, 0, 0.3697], ["Ba", "1b", "1/3", "2/3", 0.1495], ["Ba", "1c", "2/3", "1/3", 0.5767], ["La", "1b", "1/3", "2/3", 0.7887], ["Ti", "1a", 0, 0, 0.6804], ["Nb", "1b", "1/3", "2/3", 0.4765], ["Nb", "1c", "2/3", "1/3", 0.2587], ["Nb", "1c", "2/3", "1/3", 0.8821], ["O", "3d", 0.1692, 0.8308, 0.5828], ["O", "3d", 0.4954, 0.5046, 0.951], ["O", "3d", 0.498, 0.502, 0.3836], ["O", "3d", 0.832, 0.168, 0.1851], ["O", "3d", 0.8361, 0.1639, 0.7676]]}}, "notes_on_the_results": {"notes": ["Through its 12 O, each Ba shares faces with 3 to 7 Ba, 0 to 3 La, 0 to 3 Ti and 3 to 6 Nb, and corners with 6 to 12 Ba, 0 to 3 La and 0 to 3 Nb. Through its 12 O, La shares faces with 7 Ba, 3 Ti and 4 Nb, and corners with 3 Ba and 6 La. Through its 6 O, Ti shares faces with 5 Ba and 3 La, and corners with 6 Nb. Through its 6 O, Nb1 shares faces with 7 Ba and 1 La, and corners with 3 Ti and 3 Nb (Nb–O–Nb 172°). Through its 6 O, Nb2 shares faces with 7 Ba, and corners with 3 Ba and 3 Nb (Nb–O–Nb 172°). Through its 6 O, Nb3 shares faces with 4 Ba and 3 La, and corners with 3 Ba and 3 Ti.", "The formation energy is relative to bcc Ba, double hcp La, ω-Ti (lower in r²SCAN than its usual form), bcc Nb and O₂ molecules.", "Learned potentials relaxed some other structures of this formula and put them higher, and DFT didn't calculate them, so one may still be lower.", "No moments survive from a start with parallel spins.", "The band gap is indirect, from A to Γ. At their nearest, the two edges' k-points lie 0.27 Å⁻¹ apart. The least direct gap lies at A."]}, "run_times": {"relaxation_and_ground_state": ["The learned potential PET-MAD, first guess at the structure, which DFT may not use (24 atoms): 15 s on 4 vCPUs (Intel Xeon).", "r²SCAN single point, 2 runs (24 atoms): 20 s (36 k-points, spin-polarised) and 32 s (196 k-points) on 4 vCPUs.", "r²SCAN relaxation (24 atoms, 36 k-points, 8 steps): 21 s on 16 vCPUs (AMD EPYC).", "r²SCAN single point with band energies, 2 runs (24 atoms, 36 k-points): 12 s (bands at 9 k-points) and 49 s (bands at 46 k-points) on 4 vCPUs.", "Together these used 14 vCPU-minutes."]}}